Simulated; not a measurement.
{"formula": "MgMn2F6", "space_group": "P4_2/mnm", "property": "refractive index and optical absorption", "method": {"name": "r²SCAN+U by independent particles, moved to HSE06's gap, without excitons, local fields, phonons or spin–orbit coupling", "program": "dft", "known_error": "We have no test on magnets, and in our tests on 54 other crystals with direct gaps over 1.2 eV, it missed the refractive index measured below the gap by 3% on average."}, "notes": ["In a magnet one shift for all transitions is crude, and those within an ion's own shell, which colour many such crystals, are missing.", "The onsets share the error of HSE06's gap. We have no test on such salts of divalent manganese, and in our tests on ten ionic halides without moments, to which it gave 4 to 6 eV, HSE06 was 1.1 to 2.6 eV narrower than the measured band gap.", "The remaining notes are on the crystal's structure and ground state.", "In our tests on five chlorides and bromides, the gap in r²SCAN with a U was up to 1.5 eV too narrow. We have tested no fluoride, whose gap may be several eV too narrow.", "r²SCAN+U can choose the wrong magnetic order, or give one to a crystal that really has none."], "structure": {"cell": {"a": 4.803, "c": 9.665}, "sites": [["Mg", "2a", 0, 0, 0], ["Mn", "4e", 0, 0, 0.3338], ["F", "4f", 0.2934, 0.2934, 0], ["F", "8j", 0.3091, 0.3091, 0.3423]], "relaxed_in": "r²SCAN+U (U = 1.7 eV on Mn)", "starting_structure": "a guess, made by putting other elements into another crystal's structure, and relaxing or resizing it with learned potentials"}, "values": {"refractive_index_at_long_wavelengths": 1.46, "electronic_permittivity": 2.13, "refractive_index_at_589_nm": 1.47, "refractive_index_at_589_nm_by_polarisation": {"across c": 1.46, "along c": 1.48}, "birefringence_at_long_wavelengths": 0.021, "birefringence_at_589_nm": 0.021, "abbe_number": 81, "onset_of_direct_absorption_at_1_per_μm_eV": 6.35, "onset_above_band_gap_eV": 1.14, "onset_of_direct_absorption_at_10_per_μm_eV": 8.4, "direct_absorption_at_589_nm_per_μm": 0, "efficiency_of_an_ideal_solar_cell_0.5_μm_thick_by_direct_absorption_percent": 0.0}, "ground_state": {"method": "r²SCAN+U", "program": "dft", "energy_above_hull_meV_per_atom": 6, "magnetic_order": "antiferromagnetic"}, "notes_on_the_results": {"notes": ["Every transition is moved up by 1.15 eV, which makes the least direct gap 5.40 eV, as in HSE06. The band gap in HSE06 is 5.21 eV, and without phonons nothing is absorbed between the two.", "The transition across r²SCAN+U's least direct gap, at Γ, is forbidden or nearly so: its Kane energy 2|p|²/m is under 0.01 eV. The first transition at that point whose mean Kane energy is 1 eV or more lies 3.02 eV higher.", "Direct absorption that is under 1 per μm, but can still matter in a thick piece, begins at the least direct gap of 5.40 eV.", "Some polarisation reaches 1 per μm at 6.22 eV, and at 6.56 eV all of them do, a spread of 0.34 eV. By axis, it is first reached at 6.56 eV across c and 6.22 eV along c.", "Up to 12 eV, the mean ε₂, smoothed, has peaks of 0.29 at 7.2 eV and 1.6 at 10.3 eV."]}, "run_times": {"this_property": ["HSE06 single point with band energies (18 atoms, 32 k-points, bands at 1 k-point, spin-polarised): 40 s on 16 vCPUs (AMD EPYC).", "r²SCAN+U single point with independent-particle optics, 2 runs (18 atoms, 192 k-points, spin-polarised): 29 s (1 k-point for the optics, 50 empty bands) and 16 min (71 empty bands) on 16 vCPUs (AMD EPYC).", "Together these used 4.6 vCPU-hours."]}}